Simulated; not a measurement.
{"material": "amorphous Ta₆₇Ge₃₃ oxide", "nominal_atomic_percent": {"Ge": 9.9, "O": 70.01, "Ta": 20.09}, "how_its_cells_were_made": "The learned potential PET-MAD-S 1.6 cooled 6 melts of about 100 atoms (starting temperature 4100 to 4400 K) at 91 to 97 K/ps, with its pressure corrected to DFT's, to 45% of their starting temperature, and then to 300 K in a few ps. VASP, in r²SCAN+rVV10 without spin, then relaxed each glass's atoms and volume at 0 K. Springs kept the hot anions from pairing. So fast a quench leaves more disorder than a real glass has, and the composition may really crystallise or unmix.", "cell": "Number 1 of 6. One cell's values scatter about the glass's.", "atoms_in_the_cell": {"Ge": 10, "O": 70, "Ta": 20}, "structure": {"method": "A learned potential's quench, last relaxed in r²SCAN+rVV10 by our DFT code.", "cubic_cell_side_angstrom": 11.363, "positions_angstrom": {"Ge": [[10.03, 9.7, 3.57], [4.82, 10.2, 2.86], [0.49, 10.87, 5.24], [0.87, 3.46, 3.62], [5.59, 5.96, 6.65], [0.15, 6.69, 0.36], [5.87, 4.62, 9.53], [8.76, 10.52, 10.22], [9.97, 0.53, 1.34], [9.25, 7.54, 7.16]], "O": [[1.93, 2.59, 11.19], [6.63, 10.13, 6.2], [7.45, 3.98, 9.98], [11.15, 2.44, 4.49], [11.22, 3.12, 9.54], [3.98, 5.49, 6.19], [9.4, 5.95, 6.48], [10.4, 10.44, 9.72], [0.31, 9.42, 4.3], [8.82, 8.8, 6.1], [6.83, 1.85, 1.71], [7.86, 6.88, 4.37], [3.25, 9.45, 2.5], [1.2, 7.33, 1.61], [9.3, 3.42, 5.83], [9.58, 2.96, 0.25], [4.6, 2.77, 1.64], [2.58, 8.24, 8.52], [4.24, 6.98, 1.34], [5.74, 5.99, 8.42], [1.4, 6.96, 6.48], [6.33, 1.68, 10.67], [4.5, 0.08, 4.01], [0.55, 7.58, 10.3], [0.33, 3.36, 2.0], [6.73, 4.83, 5.96], [2.59, 2.68, 8.61], [10.32, 10.3, 1.92], [1.24, 0.42, 9.43], [10.73, 7.95, 7.95], [9.44, 5.11, 3.47], [1.94, 0.37, 4.98], [2.68, 10.12, 10.84], [0.36, 10.44, 6.96], [5.7, 8.95, 3.67], [9.33, 1.52, 2.61], [7.56, 10.26, 8.93], [3.78, 1.76, 6.56], [8.1, 7.44, 8.48], [6.02, 7.57, 6.19], [5.46, 5.08, 2.87], [0.14, 1.0, 0.58], [3.92, 1.14, 10.36], [3.8, 11.04, 8.21], [8.18, 9.05, 11.04], [8.03, 1.02, 5.59], [7.21, 7.01, 1.85], [2.49, 2.8, 3.83], [6.68, 6.75, 10.84], [9.23, 0.6, 7.95], [6.11, 1.1, 7.84], [5.01, 4.9, 11.03], [7.76, 3.23, 3.9], [8.71, 0.5, 0.04], [10.25, 0.06, 4.67], [5.09, 2.6, 4.35], [10.07, 7.95, 3.13], [9.86, 6.52, 0.86], [0.65, 5.08, 11.34], [5.08, 3.35, 8.66], [3.01, 6.93, 4.05], [0.21, 1.83, 7.26], [8.27, 9.71, 3.79], [1.1, 5.15, 3.99], [7.15, 4.29, 1.22], [1.58, 4.14, 6.34], [3.18, 0.62, 1.34], [5.25, 8.91, 9.72], [0.97, 5.35, 8.58], [5.55, 10.84, 1.42]], "Ta": [[7.12, 8.67, 4.96], [7.03, 8.19, 9.8], [11.12, 0.25, 8.27], [1.02, 3.37, 8.03], [8.45, 4.94, 5.17], [8.94, 6.67, 2.56], [4.3, 1.67, 8.41], [5.84, 5.88, 1.13], [7.49, 0.1, 7.19], [3.49, 1.5, 4.75], [0.17, 3.28, 0.11], [5.04, 1.21, 0.71], [2.01, 0.7, 11.24], [6.05, 3.27, 2.93], [0.97, 7.17, 8.46], [2.86, 7.65, 2.39], [3.56, 9.61, 9.32], [2.23, 5.71, 5.46], [7.71, 2.8, 0.11], [9.28, 1.94, 4.5]]}}, "density": {"method": "The volume that VASP's r²SCAN+rVV10 gave after the learned potential's quench.", "known_error": "It was 4% from the measured density (root mean square) in 45 oxide glasses and dense films.", "g_per_cm3": 6.19}, "thermal_conductivity": {"method": "Calculated by the harmonic theory of Allen and Feldman, in r²SCAN+rVV10 without spin, by our plane-wave PAW DFT code. That relaxed the cell's atoms again at its volume, to 0.003 eV/Å, and found its force constants by perturbation theory, at 500 eV and Γ. They were interpolated to 4×4×4 wavevectors, with the long-ranged forces of the Born charges. A mode's diffusivity sums its couplings to the others by the heat flux, and we gave that sum's delta function a Gaussian's standard deviation of 1.1 meV, which is four spacings of the lower half of the modes. The modes have Bose–Einstein statistics, and the structure is frozen at every temperature. Anharmonicity, the long free paths of sound waves, any electrons' heat and a film's interfaces are left out.", "known_error": "It usually reads low, and it failed its check on films. For about 55 bulk oxide glasses at room temperature, it gave a median 0.8 of the measured value, and 0.65 to 1.1 for eight in ten. About a quarter of those were measured as diffusivities, which we multiplied by our own heat capacities. For 19 oxide and nitride films the median was 0.8 too, but that range was 0.5 to 1.6, and it predicted the changes between one laboratory's films no better than assuming none. In–Zn and In–Ga–Zn oxides read 0.45 to 0.75, and no oxide of Hf or Zr could be checked. Other temperatures are nearly unchecked, and the cold values can be much lower still, as Si₃N₄'s was at 100 K.", "at_300_k_w_per_m_k": 0.608, "along_x_y_and_z_at_300_k_w_per_m_k": [0.619, 0.584, 0.621], "by_temperature_w_per_m_k": {"100 K": 0.354, "150 K": 0.456, "200 K": 0.524, "250 K": 0.572, "300 K": 0.608, "400 K": 0.655, "500 K": 0.684, "600 K": 0.701}}, "dielectric_response": {"method": "Perturbation theory in r²SCAN+rVV10 by our DFT code, on a shifted 2×2×2 mesh, with the ions' part from the harmonic modes at Γ. One soft mode can dominate that part in a cell.", "known_error": "These weren't themselves checked against measurements. In 356 oxide cells both constants were a median 2% above those of a method in VASP, whose static constant erred by about 25% against measured oxides. That one was 1.6 to 1.8 times too high for five of nine films with much La or Zr, and only 0.4 to 0.6 of the four highest measured constants, those of Nb₂O₅, SrTa₂O₆, LaLuO₃ and a bismuth borate.", "electronic_dielectric_constant": 3.66, "static_dielectric_constant": 12.5, "mean_born_charges_e": {"Ge": 3.93, "O": -2.24, "Ta": 5.86}}, "run_times": ["r²SCAN+rVV10 relaxation, perturbation theory with a field and Allen–Feldman sums in our DFT code (100 atoms): 684 s on 16 vCPUs (AMD EPYC)."]}